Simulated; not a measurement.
{"material": "amorphous SiO₂/largely crystalline HfO₂ with an oxide layer of 50% Be and 50% Ra", "family": "dipole layers between amorphous silica and largely crystalline hafnia", "design": {"dopant": "Ra", "codopant": "Be", "share": 50}, "added_cations_1e14_per_cm2": {"Be": 3.63, "Ra": 3.63}, "method": "Learned potentials made this structure. NEP89 quenched the two films, and PET-MAD relaxed them, and then, with every mass set to 25 u, melted the middle of the stack at 5000 K, held it at 3200 K for 4.5 ps, cooled it to 1400 K in 9 ps and then to 100 K, and relaxed it. r²SCAN at 500 eV (PAW, Γ point, dipole correction) then relaxed it for up to 12 steps, towards 0.12 eV/Å. Atoms tagged 0 stayed where the potentials put them, and those tagged 2 moved as one body. The undoped stacks' and crystalline oxides' values were calculated beforehand in the DFT code, with the same PAW files. A threshold shift is the vacuum step of a blank, which is the same stack with a layer of HfO₂, less this stack's.", "check_against_measurements": "This method missed its check: for six elements, differences between mean shifts were 0.32 V off, where 0.25 was allowed and predicting no change gives 0.44. That supports a large change's direction, and not its size. The other quantities are unchecked. No measured shift was compared for Be. No measured shift was compared for Ra.", "limits": "There is no silicon channel, gate metal or fixed charge, and the layer was put at the interface by hand. The potentials have no explicit long-range electrostatics. PET-MAD's energies favour large dipoles more than r²SCAN's do, so it probably exaggerates differences between layers. The slab's free faces can set its gap. The melt's height is fixed by an assumed volume for each oxide, which the added thickness mostly repeats.", "note": "This is one small glass. Its step scatters from glass to glass by 0.6 to 1.2 V, depending on the layer, so only the mean of many is a prediction. A state's shares are as the DFT code divides it among the atoms, and another division would give other shares.", "zero_of_the_shifts": "The blank only adds HfO₂ to HfO₂, which should shift nothing, yet its vacuum step lies 0.26 ± 0.05 V from that of the stack with no layer, for an unknown cause. So the zero of these shifts is unsure by about that much, and those from the blank were mostly more negative than the measured ones.", "threshold_shift_of_all_cells_V": {"mean": -0.628, "standard_error": 0.077, "cells": 128, "mean_from_the_stack_with_no_layer": -0.363}, "r2SCAN": {"vacuum_step_hafnia_less_silica_eV": -0.916, "slab_gap_eV": 4.376, "highest_filled_state_shares": {"O": 0.95, "Si": 0.0, "Hf": 0.05, "Ra": 0.0, "Be": 0.0}, "lowest_empty_state_shares": {"O": 0.41, "Si": 0.0, "Hf": 0.56, "Ra": 0.02, "Be": 0.0}, "threshold_shift_V": -0.453, "largest_force_left_eV_per_angstrom": 0.091, "dopants": {"Be": {"effective_coordination_number": 3.2, "oxygen_bond_angstrom": 1.563, "share_of_its_oxygens_on_Si": 0.58, "share_of_its_oxygens_on_Hf": 0.67}, "Ra": {"effective_coordination_number": 6.86, "oxygen_bond_angstrom": 2.844, "share_of_its_oxygens_on_Si": 0.25, "share_of_its_oxygens_on_Hf": 0.89}}, "Si_O_Si_bridges": 43, "oxygens_on_one_Si": 10, "O_O_bonds": 0}, "structure_from_the_learned_potentials": {"cell_angstrom": [10.5, 10.5, 29.0], "elements": "O O Si O O O O Si Si O O Si O O O Si O O Si Si Si O O Si O O O Si O O Si Si O O O O O Si Si O O O Si Si O O Si O O Si O O O O O O O O O Si O Si Si O O O O Si Si O O Si Hf O O O Hf Hf O O O Hf O Hf O Hf Hf O O Hf Hf O O O O Hf O O O O Hf Hf O Hf Hf O O O O O O O O O Hf Hf Hf Hf O O O O O Hf O O Hf O O O O Hf O O O Hf Hf O O O Hf O O O O O O O Ra Ra Be O Ra O Be Be O O Be Ra", "tags": "1000101110101100011011011111001100111011010100010001010111100101000010001122121211112122222221222112121221121122111212221221111111121222112212211111111111111111", "positions_angstrom": [[9.521, 2.197, 11.156], [0.514, 7.755, 8.228], [7.578, 5.099, 6.266], [5.448, 2.96, 7.62], [10.169, 10.009, 11.105], [6.96, 9.418, 6.049], [8.669, 7.545, 11.489], [8.992, 3.317, 12.247], [2.61, 0.556, 9.668], [1.35, 4.02, 5.682], [2.299, 7.989, 14.571], [0.034, 3.964, 6.666], [1.229, 1.403, 10.016], [3.885, 9.93, 13.397], [3.249, 5.728, 5.912], [6.077, 6.374, 8.52], [7.47, 6.648, 5.692], [9.569, 6.143, 9.597], [10.165, 0.96, 10.319], [3.808, 7.034, 6.676], [4.178, 4.128, 11.203], [7.59, 2.634, 12.86], [5.039, 7.69, 5.847], [6.21, 2.419, 12.057], [1.066, 4.1, 11.613], [6.569, 1.766, 10.606], [5.533, 3.907, 12.091], [8.465, 9.366, 14.556], [6.71, 7.757, 7.953], [0.316, 5.029, 7.858], [6.588, 0.235, 9.998], [1.282, 6.737, 14.291], [4.504, 6.445, 8.05], [2.979, 3.756, 7.753], [9.902, 3.294, 13.599], [3.024, 0.092, 11.144], [8.556, 4.779, 11.6], [4.164, 3.02, 8.577], [8.359, 6.148, 10.648], [7.821, 9.802, 10.384], [4.05, 3.232, 5.429], [1.679, 6.161, 10.025], [5.555, 2.891, 6.014], [8.793, 9.164, 11.487], [9.461, 0.794, 8.86], [3.743, 1.508, 8.986], [9.966, 0.881, 7.33], [6.795, 6.252, 10.055], [0.534, 10.145, 7.018], [2.902, 4.169, 6.162], [2.411, 9.718, 8.757], [3.395, 5.438, 11.815], [6.595, 4.036, 5.502], [7.472, 10.46, 15.253], [0.008, 2.388, 7.054], [3.93, 3.284, 14.929], [5.418, 9.97, 10.875], [3.276, 2.841, 11.26], [1.122, 6.548, 12.679], [0.559, 6.25, 8.868], [9.084, 4.483, 6.1], [4.382, 0.028, 11.987], [1.488, 8.949, 7.672], [4.645, 4.157, 9.66], [8.576, 0.774, 6.52], [6.12, 1.372, 5.839], [6.996, 5.216, 7.801], [7.029, 0.372, 6.775], [1.739, 5.539, 11.539], [2.605, 8.134, 6.786], [6.599, 0.377, 8.399], [6.583, 7.89, 6.328], [5.864, 10.096, 16.322], [2.827, 8.629, 19.945], [6.49, 5.436, 23.563], [1.57, 0.188, 21.757], [3.487, 3.71, 19.291], [2.682, 8.935, 22.039], [3.459, 2.585, 17.506], [9.347, 3.686, 21.558], [1.89, 7.687, 17.419], [5.232, 2.924, 16.641], [7.715, 5.528, 19.815], [0.202, 3.71, 19.601], [4.047, 1.938, 23.527], [2.44, 4.077, 16.302], [0.095, 0.184, 23.144], [4.1, 0.189, 21.563], [9.296, 1.938, 23.518], [2.684, 1.938, 22.048], [7.931, 5.435, 22.035], [9.294, 5.44, 23.514], [6.491, 8.931, 23.563], [4.683, 8.692, 15.61], [1.238, 1.936, 23.571], [5.346, 0.182, 23.148], [4.098, 3.685, 21.564], [5.398, 3.876, 18.889], [7.068, 3.693, 16.863], [6.817, 3.683, 21.756], [1.643, 7.195, 19.297], [5.345, 7.183, 23.141], [1.611, 4.072, 18.181], [5.345, 3.684, 23.149], [7.933, 1.935, 22.041], [2.879, 5.577, 19.902], [0.078, 5.824, 19.615], [1.568, 3.686, 21.758], [6.002, 1.28, 17.783], [8.502, 0.228, 18.172], [9.345, 7.184, 21.552], [6.818, 0.184, 21.753], [7.984, 7.891, 15.01], [5.739, 9.338, 18.235], [3.127, 1.459, 14.401], [0.093, 3.686, 23.146], [1.026, 9.016, 16.116], [2.681, 5.437, 22.041], [1.237, 5.438, 23.565], [9.349, 0.189, 21.556], [7.574, 1.994, 19.952], [4.096, 7.183, 21.557], [6.49, 1.932, 23.567], [6.903, 0.162, 19.288], [0.644, 10.275, 17.642], [0.22, 1.74, 19.646], [10.057, 10.436, 19.35], [7.916, 8.903, 19.923], [2.807, 2.076, 20.02], [1.957, 5.406, 14.896], [2.462, 10.33, 15.486], [0.092, 7.185, 23.138], [0.07, 8.474, 19.556], [1.564, 7.186, 21.746], [4.048, 8.934, 23.513], [7.931, 8.934, 22.033], [7.395, 3.712, 18.895], [0.014, 7.18, 15.221], [6.815, 7.185, 21.746], [1.239, 8.932, 23.563], [9.025, 7.118, 19.336], [9.297, 8.936, 23.509], [4.046, 5.438, 23.519], [4.882, 1.122, 15.55], [8.378, 9.636, 12.972], [1.43, 2.541, 15.326], [9.301, 3.646, 18.292], [5.06, 1.402, 12.672], [5.234, 6.927, 19.072], [4.88, 6.208, 14.534], [9.048, 7.223, 15.914], [1.716, 1.895, 12.979], [3.138, 0.149, 18.433], [4.21, 4.982, 16.792], [1.83, 2.74, 11.649], [0.797, 2.746, 13.865], [8.842, 7.11, 17.414], [9.928, 9.787, 15.134], [3.43, 9.153, 14.709], [9.241, 1.969, 16.11]]}, "structure_after_r2SCAN": {"cell_angstrom": [10.5, 10.5, 29.0], "elements": "O O Si O O O O Si Si O O Si O O O Si O O Si Si Si O O Si O O O Si O O Si Si O O O O O Si Si O O O Si Si O O Si O O Si O O O O O O O O O Si O Si Si O O O O Si Si O O Si Hf O O O Hf Hf O O O Hf O Hf O Hf Hf O O Hf Hf O O O O Hf O O O O Hf Hf O Hf Hf O O O O O O O O O Hf Hf Hf Hf O O O O O Hf O O Hf O O O O Hf O O O Hf Hf O O O Hf O O O O O O O Ra Ra Be O Ra O Be Be O O Be Ra", "tags": "1000101110101100011011011111001100111011010100010001010111100101000010001122121211112122222221222112121221121122111212221221111111121222112212211111111111111111", "positions_angstrom": [[9.511, 2.177, 11.142], [0.514, 7.755, 8.228], [7.578, 5.099, 6.266], [5.448, 2.96, 7.62], [10.13, 9.997, 11.111], [6.96, 9.418, 6.049], [8.662, 7.51, 11.481], [8.989, 3.293, 12.236], [2.607, 0.557, 9.662], [1.35, 4.02, 5.682], [2.269, 7.9, 14.479], [0.034, 3.964, 6.666], [1.216, 1.371, 9.981], [3.824, 9.905, 13.357], [3.249, 5.728, 5.912], [6.077, 6.374, 8.52], [7.47, 6.648, 5.692], [9.576, 6.13, 9.597], [10.16, 0.943, 10.321], [3.808, 7.034, 6.676], [4.186, 4.095, 11.197], [7.593, 2.604, 12.856], [5.039, 7.69, 5.847], [6.22, 2.38, 12.046], [1.079, 4.075, 11.512], [6.592, 1.728, 10.598], [5.542, 3.873, 12.078], [8.406, 9.211, 14.492], [6.71, 7.757, 7.953], [0.316, 5.029, 7.858], [6.586, 0.199, 9.995], [1.278, 6.639, 14.203], [4.504, 6.445, 8.05], [2.979, 3.756, 7.753], [9.911, 3.296, 13.564], [3.03, 0.085, 11.121], [8.533, 4.749, 11.58], [4.164, 3.02, 8.577], [8.36, 6.12, 10.642], [7.806, 9.724, 10.318], [4.05, 3.232, 5.429], [1.715, 6.156, 9.976], [5.555, 2.891, 6.014], [8.758, 9.13, 11.462], [9.461, 0.794, 8.86], [3.743, 1.508, 8.986], [9.966, 0.881, 7.33], [6.788, 6.244, 10.051], [0.534, 10.145, 7.018], [2.902, 4.169, 6.162], [2.411, 9.718, 8.757], [3.403, 5.411, 11.79], [6.595, 4.036, 5.502], [7.423, 10.264, 15.253], [0.008, 2.388, 7.054], [3.892, 3.191, 14.891], [5.41, 9.936, 10.861], [3.293, 2.805, 11.244], [1.084, 6.507, 12.587], [0.559, 6.25, 8.868], [9.084, 4.483, 6.1], [4.377, 0.004, 11.978], [1.488, 8.949, 7.672], [4.655, 4.151, 9.654], [8.576, 0.774, 6.52], [6.12, 1.372, 5.839], [6.996, 5.216, 7.801], [7.029, 0.372, 6.775], [1.751, 5.512, 11.484], [2.605, 8.134, 6.786], [6.599, 0.377, 8.399], [6.583, 7.89, 6.328], [5.774, 9.964, 16.259], [2.743, 8.494, 19.892], [6.41, 5.304, 23.496], [1.491, 0.056, 21.69], [3.411, 3.596, 19.209], [2.602, 8.803, 21.972], [3.358, 2.486, 17.435], [9.268, 3.554, 21.491], [1.781, 7.576, 17.365], [5.154, 2.803, 16.613], [7.639, 5.402, 19.728], [0.15, 3.572, 19.524], [3.968, 1.806, 23.46], [2.4, 4.022, 16.239], [0.015, 0.053, 23.077], [4.021, 0.057, 21.496], [9.216, 1.806, 23.451], [2.605, 1.806, 21.98], [7.852, 5.303, 21.968], [9.215, 5.309, 23.447], [6.411, 8.799, 23.496], [4.676, 8.57, 15.444], [1.159, 1.804, 23.504], [5.266, 0.05, 23.081], [4.018, 3.553, 21.496], [5.331, 3.732, 18.804], [7.019, 3.507, 16.801], [6.737, 3.551, 21.689], [1.56, 7.074, 19.241], [5.265, 7.051, 23.074], [1.534, 4.004, 18.095], [5.266, 3.552, 23.082], [7.854, 1.803, 21.973], [2.794, 5.444, 19.848], [-0.009, 5.694, 19.558], [1.488, 3.554, 21.69], [5.848, 1.137, 17.764], [8.394, 0.126, 18.105], [9.265, 7.053, 21.484], [6.738, 0.052, 21.686], [7.978, 7.704, 14.88], [5.678, 9.18, 18.144], [3.053, 1.367, 14.419], [0.013, 3.554, 23.079], [0.969, 8.896, 16.042], [2.602, 5.306, 21.974], [1.157, 5.306, 23.498], [9.269, 0.058, 21.489], [7.475, 1.86, 19.893], [4.016, 7.051, 21.49], [6.41, 1.8, 23.5], [6.804, 0.025, 19.214], [0.522, 10.15, 17.544], [0.154, 1.596, 19.608], [9.97, 10.313, 19.239], [7.827, 8.759, 19.851], [2.718, 1.986, 19.958], [1.975, 5.296, 14.742], [2.438, 10.195, 15.474], [0.013, 7.053, 23.071], [-0.01, 8.353, 19.51], [1.484, 7.054, 21.679], [3.968, 8.802, 23.446], [7.852, 8.802, 21.966], [7.329, 3.574, 18.826], [0.005, 7.024, 15.14], [6.736, 7.053, 21.679], [1.16, 8.8, 23.496], [8.951, 6.99, 19.251], [9.217, 8.804, 23.441], [3.966, 5.306, 23.451], [4.822, 1.016, 15.495], [8.255, 9.585, 12.921], [1.382, 2.451, 15.291], [9.238, 3.49, 18.246], [5.085, 1.358, 12.651], [5.176, 6.804, 19.092], [4.885, 6.065, 14.429], [9.052, 7.079, 15.807], [1.693, 1.868, 12.934], [3.077, 0.024, 18.389], [4.143, 4.893, 16.759], [1.851, 2.742, 11.657], [0.782, 2.696, 13.848], [8.868, 7.015, 17.318], [9.888, 9.628, 15.004], [3.386, 9.054, 14.641], [9.187, 1.827, 16.035]]}, "run_times": ["melt and quench of 2 cells with the learned potential PET-MAD, 64 runs (160 atoms): 2,158 to 6,108 s each on 4 vCPUs (AMD EPYC, Intel Xeon).", "r²SCAN relaxation, 128 runs (160 atoms): 242 to 1,417 s each on 16 vCPUs (AMD EPYC, Intel Xeon).", "HSE06 single point, 4 runs (160 atoms): 644 to 973 s each on 16 vCPUs (AMD EPYC, Intel Xeon)."]}